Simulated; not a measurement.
{"formula": "C10H8Cl2MnN2", "space_group": "Pban", "property": "refractive index and optical absorption", "method": {"name": "r²SCAN+rVV10 by independent particles, moved to HSE06's gap, without excitons, local fields, phonons or spin–orbit coupling", "program": "dft", "known_error": "We have no test on magnets, and in our tests on 54 other crystals with direct gaps over 1.2 eV, it missed the refractive index measured below the gap by 3% on average."}, "notes": ["The onsets share the error of HSE06's gap. We have no test on such magnets, and in our tests on 44 magnetic insulators of 3d metals HSE06 missed the measured gap by 0.7 eV on average.", "The remaining notes are on the crystal's structure and ground state.", "Without a U, the gap in r²SCAN+rVV10 of a compound with moments on an open d shell can be several times too narrow.", "r²SCAN+rVV10 can choose the wrong magnetic order, or give one to a crystal that really has none."], "caution": "Some of these results are doubtful; see the notes after them.", "values": {"refractive_index_at_long_wavelengths": 1.81, "electronic_permittivity": 3.28, "refractive_index_at_589_nm": 1.86, "refractive_index_at_589_nm_by_polarisation": {"along a": 2.01, "along b": 1.9, "along c": 1.64}, "birefringence_at_long_wavelengths": 0.326, "birefringence_at_589_nm": 0.367, "abbe_number": 25, "onset_of_direct_absorption_at_1_per_μm_eV": 3.09, "onset_above_band_gap_eV": 0.3, "onset_of_direct_absorption_at_10_per_μm_eV": 5.05, "direct_absorption_at_589_nm_per_μm": 0, "efficiency_of_an_ideal_solar_cell_0.5_μm_thick_by_direct_absorption_percent": 1.7}, "structure": {"origin_choice": 2, "cell": {"a": 11.564, "b": 11.894, "c": 3.632}, "sites": [["N", "4g", 0.0557, 0.25, 0], ["H", "8m", 0.0468, 0.0844, 0.1616], ["H", "8m", 0.1671, 0.576, 0.1669], ["Mn", "2a", 0.25, 0.25, 0], ["C", "4g", 0.6864, 0.25, 0], ["C", "8m", 0.0043, 0.6573, 0.0869], ["C", "8m", 0.1238, 0.6533, 0.0887], ["Cl", "4j", 0.25, 0.1013, 0.5]], "relaxed_in": "r²SCAN+rVV10", "starting_structure": "a measured one from the Crystallography Open Database"}, "ground_state": {"method": "r²SCAN+rVV10", "program": "dft", "energy_above_hull_meV_per_atom": 186, "magnetic_order": "antiferromagnetic"}, "notes_on_the_results": {"notes": ["Every transition is moved up by 1.47 eV, which makes the least direct gap 2.91 eV, as in HSE06. The band gap in HSE06 is 2.79 eV, and without phonons nothing is absorbed between the two.", "The transition across r²SCAN+rVV10's least direct gap is forbidden or nearly so: its Kane energy 2|p|²/m is under 0.01 eV. The first transition at that point whose mean Kane energy is 1 eV or more lies 2.57 eV higher.", "Some polarisation reaches 1 per μm at 3.05 eV, but from 3.28 to 4.00 eV none does, and only at 4.59 eV do they all. By axis, it is first reached at 4.00 eV along a, 3.05 eV along b and 4.59 eV along c. In between, the strongest absorption falls back to 0.02 per μm, at 3.94 eV.", "Up to 10 eV, the mean ε₂, smoothed, has peaks of 6.4 at 5.6 eV, 5.1 at 7.2 eV and 2.8 at 8.6 eV.", "Sunlight (AM1.5G) offers 3.1 mA/cm² above the band gap of 2.79 eV, of which a film 500 nm thick on a mirror, with no reflection at its front, absorbs 0.8 by direct transitions. With only the radiative loss of a perfect absorber with that gap, a film's efficiency would be 1.7%. That is as uncertain as the absorption near the edge.", "The shift exceeds the gap that it corrects, so the strength of the absorption near the edge is uncertain. Where that absorption is strong, the index is uncertain too, even at long wavelengths. In a magnet one shift for all transitions is crude, and those within an ion's own shell, which colour many such crystals, are missing. Local fields would lower the index and the absorption most for light polarised perpendicular to its layers. In our tests on four layered semiconductors, that index less the one within the layers was 0.2 to 0.6 too high, so a large birefringence may be half the real one, and a small one many times too small or of the wrong sign.", "A weaker band lies below the main absorption, and the onset at 1 per μm may be either's."]}, "run_times": {"this_property": ["HSE06 single point with band energies (92 atoms, 8 k-points, bands at 5 k-points, spin-polarised): 86 s on 32 vCPUs (AMD EPYC).", "r²SCAN+rVV10 single point with independent-particle optics, 2 runs (92 atoms, 54 k-points, spin-polarised): 2.3 min (1 k-point for the optics, 131 empty bands) and 84 min (253 empty bands) on 16 vCPUs (AMD EPYC).", "Together these used 24 vCPU-hours."]}}